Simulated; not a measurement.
{"formula": "Sc2Pd9Ag", "space_group": "P4/mmm", "property": "Bader charges", "method": {"name": "r²SCAN, with Bader's analysis of the density", "program": "our DFT code", "known_error": "In our tests on over 100 crystals, our DFT code's and VASP's mean charges of an element differed by 0.01 e in the median, and by about 0.3 e at most, in perchlorates, where our DFT code's match a calculation with all the electrons."}, "notes": ["Sites are numbered by element in the order of the structure's list, and are given only where an element's atoms differ by 0.05 e or more.", "A Bader charge is not an oxidation state: in a salt it's usually smaller, and in an alloy it also counts how the atoms share the space.", "Our own script averages the atoms' charges, and gives any maximum of the density on a bond between two like atoms of a non-metal or metalloid to those atoms.", "Electrons between the atoms, as in an electride, count as an atom's unless the density has a maximum there."], "values": {"mean_charges_e": {"Sc": 1.67, "Pd": -0.39, "Ag": 0.15}, "charges_of_unlike_sites_e": {"Pd1": -0.11, "Pd2": -0.53, "Pd3": -0.51, "Pd4": -0.33}, "mean_basin_volumes_Å3": {"Sc": 9.8, "Pd": 17.0, "Ag": 15.2}}, "structure": {"cell": {"a": 3.965, "c": 11.937}, "sites": [["Sc", "2g", 0, 0, 0.3315], ["Pd", "1c", 0.5, 0.5, 0], ["Pd", "2e", 0, 0.5, 0.5], ["Pd", "2h", 0.5, 0.5, 0.3347], ["Pd", "4i", 0, 0.5, 0.1687], ["Ag", "1a", 0, 0, 0]], "relaxed_in": "r²SCAN", "starting_structure": "a calculated one from the Alexandria database"}, "ground_state": {"method": "r²SCAN", "program": "our DFT code", "energy_above_hull_meV_per_atom": 18, "magnetic_order": "none"}, "run_times": {"this_property": ["Our DFT code, r²SCAN single point with Bader charges (12 atoms, 486 k-points): 40 s on 4 vCPUs (AMD EPYC)."]}}